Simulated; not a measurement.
{"formula": "La4Ge2Te", "space_group": "I-42d", "property": "a calculation that gave no result", "of": {"calculation": "magnetocrystalline anisotropy", "settings": {"functional": "r2SCAN", "self-consistent": false}}, "method": {"name": "magnetocrystalline anisotropy, for the crystal as relaxed in r²SCAN", "program": "dft"}, "caution": "The crystal's structure or ground state is in some doubt; see the notes after the results.", "structure": {"cell": {"a": 9.525, "c": 9.422}, "sites": [["La", "16e", 0.0706, 0.1747, 0.319], ["Ge", "8d", 0.3662, 0.25, 0.125], ["Te", "4a", 0, 0, 0]], "relaxed_in": "r²SCAN", "starting_structure": "a calculated one from the Alexandria database"}, "ground_state": {"method": "r²SCAN", "program": "dft", "energy_above_hull_meV_per_atom": 36, "magnetic_order": "ferromagnetic", "kind_of_order_is_decided_in_this_method": false}, "notes_on_the_results": {"notes": ["The anisotropy is not settled, since the spins' response to spin–orbit coupling could not be solved.", "The remaining notes are on the crystal's structure and ground state.", "The magnetic order is undecided, since the lowest states are too close to rank with confidence. DFT often gives a metal weak moments that the real one lacks, so this one's may not be real."]}, "run_times": {"this_calculation": ["r²SCAN single point with force-theorem magnetic anisotropy, stopped by an error (14 atoms, 5×5×5 k-mesh, spin-polarised): 95 s on 16 vCPUs (AMD EPYC)."]}}